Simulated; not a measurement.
{"formula": "HoFe2Ge2", "space_group": "I4/mmm", "property": "magnetic ground state among collinear orders", "method": {"name": "r²SCAN", "program": "our DFT code", "known_error": "On metals of V to Ni other than oxides and halides in our tests, it told rightly whether a magnet has a net moment or is an antiferromagnet in 82 of 96, made strong magnets' net moments 14% too large on average, and gave moments to 13 of 22 that have no magnetic order. Its competing phases and elements may have used one too. Put on one zero, their energies agreed within 0.13 meV per atom in nine of ten, but about one magnetic run in fifty ended in another state."}, "notes": ["The moments are spins alone, and a site's is that within a sphere whose radius is about 0.4 of its atom's shortest bond.", "Moments that are too large can reverse the polarisation's sign, as they do in iron.", "Ho is calculated as trivalent, with its 4f electrons held in the core, so their moment and levels are left out. Its PAW file is pslibrary's, regenerated with an added f projector that was set by agreement with VASP.", "In our tests r²SCAN made most magnetic metals' net moments too large, a few by over half. A weak moment can be several times too large, and even a large one may not be real."], "caution": "Some of these results are doubtful; see the notes after them.", "structure": {"cell": {"a": 3.899, "c": 10.855}, "sites": [["Ho", "2a", 0, 0, 0], ["Fe", "4d", 0, 0.5, 0.25], ["Ge", "4e", 0, 0, 0.3864]], "relaxed_in": "r²SCAN", "starting_structure": "a calculated one from the Materials Project"}, "values": {"magnetic_order_without_4f_moments": "ferromagnetic", "kind_of_order_is_decided_in_this_method": true, "net_moment_without_4f_moments_μB_per_formula_unit": 5.27, "magnetisation_without_4f_moments_T": 0.75, "site_moments_without_4f_moments_μB": {"Fe": 2.76, "Ge": -0.05}, "spin_polarisation_at_fermi_level_percent_without_4f_moments": -4, "list_of_orders": [{"order": "parallel spins", "energy_meV_per_magnetic_atom": 0}, {"order": "spins opposed in none of the Fe–Fe pairs at 2.76 Å and half at 5.43 Å", "energy_meV_per_magnetic_atom": 17.8}, {"order": "spins opposed in none of the Fe–Fe pairs at 2.76 Å and all at 5.43 Å", "energy_meV_per_magnetic_atom": 35}, {"order": "spins opposed in 1/4 of the Fe–Fe pairs at 2.76 Å and none at 5.43 Å", "energy_meV_per_magnetic_atom": 123}, {"order": "spins opposed in all of the Fe–Fe pairs at 2.76 Å and none at 5.43 Å", "energy_meV_per_magnetic_atom": 240}]}, "measured": ["The measured magnetic order of its Ho atoms is antiferromagnetic, from the heat capacity, on a single crystal, at low temperature (Avila et al., arXiv:cond-mat/0305173, 2003). The calculation holds the 4f electrons of Ho in the core, and so leaves out their moments.", "A real order can be non-collinear, or repeat over a longer distance than any of the few arrangements that are calculated."], "ground_state": {"method": "r²SCAN", "program": "our DFT code", "energy_above_hull_meV_per_atom": 0}, "notes_on_the_results": {"notes": ["By their coarse meshes of k-points, the list's energies can be several meV off.", "The polarisation is averaged over about 0.1 eV, and is negative since it favours the minority spin.", "This is the lowest state found from 11 collinear starts. The list's distances and energies, per Fe, are from rougher runs with fewer k-points, on the structure relaxed from parallel spins. With the two compared states relaxed and with the full k-points, the best other state of short period lies 34 meV per Fe higher. An order that turns over less often, as with two layers up and two down, lies closer to parallel spins, at +16.5 meV per Fe with the full k-points, but isn't counted as the best other state. The list leaves out further states, from +164 up."]}}